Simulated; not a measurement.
{"formula": "C13H9CuN3O3S2", "space_group": "P-1", "property": "effective masses", "method": {"name": "r²SCAN+rVV10 without spin–orbit coupling or phonons, as the bare bands' conductivity masses, averaged over each edge's carriers at 300 K", "program": "The DFT code and BoltzTraP2 26.3.1"}, "notes": ["A carrier's mass is the harmonic mean over directions.", "The distance to the next band is the least at one k-point, among the states within 0.1 eV of the edge.", "A density-of-states mass is that of one band with both spins which would hold as many carriers.", "The moments are held in their order, which a real crystal may have lost at 300 K. Another order, even of nearly the same energy, can halve or double a heavy mass.", "Values are capped at 50 mₑ. A heavier mass is only rough, and the interpolation's noise can make it far too light.", "Coordinates of k are in the reciprocal axes of the conventional cell.", "The remaining notes are on the crystal's structure and ground state.", "r²SCAN binds monovalent Cu in oxides too weakly against divalent Cu and the metal, by about 0.1 eV for each Cu atom in our test against measurement. So it makes Cu₂O unstable against CuO and Cu, though the real one is stable.", "Without a U, the gap in r²SCAN+rVV10 of a compound with moments on an open d shell can be several times too narrow.", "r²SCAN+rVV10 can choose the wrong magnetic order, or give one to a crystal that really has none."], "caution": "Some of these results are doubtful; see the notes after them.", "structure": {"cell": {"a": 7.298, "b": 7.444, "c": 12.869, "alpha": 82.4, "beta": 85.68, "gamma": 74.21}, "sites": [["Cu", "2i", 0.1919, 0.0436, 0.1398], ["C", "2i", 0.0167, 0.7226, 0.7192], ["C", "2i", 0.0942, 0.6749, -0.0057], ["C", "2i", 0.0981, 0.6364, 0.8183], ["C", "2i", 0.1825, 0.015, 0.3766], ["C", "2i", 0.213, 0.1069, 0.4589], ["C", "2i", 0.2514, 0.5204, 0.0101], ["C", "2i", 0.2516, 0.478, 0.8288], ["C", "2i", 0.2305, 0.8176, 0.3876], ["C", "2i", 0.2896, 0.004, 0.5508], ["C", "2i", 0.3306, 0.421, 0.9265], ["C", "2i", 0.3088, 0.7161, 0.4794], ["C", "2i", 0.3402, 0.8088, 0.5608], ["C", "2i", 0.3614, 0.9561, 0.922], ["O", "2i", -0.0221, 0.7439, 0.2791], ["O", "2i", 0.2798, 0.769, 0.1913], ["O", "2i", 0.2735, 0.4971, 0.3161], ["N", "2i", 0.0211, 0.7319, 0.9004], ["N", "2i", 0.1046, 0.1147, 0.2827], ["N", "2i", 0.27, 1.001, 0.9979], ["H", "2i", 0.0256, 0.7546, 0.0576], ["H", "2i", 0.0651, 0.6547, 0.6488], ["H", "2i", 0.1839, 0.2588, 0.4484], ["H", "2i", 0.3091, 0.4798, 0.0874], ["H", "2i", 0.3123, 0.0764, 0.6144], ["H", "2i", 0.3085, 0.4028, 0.7619], ["H", "2i", 0.3437, 0.5641, 0.486], ["H", "2i", 0.4071, 0.7285, 0.631], ["H", "2i", 0.4533, 0.3009, 0.9362], ["S", "2i", 0.183, 0.6949, 0.2876], ["S", "2i", 0.4866, 0.8906, 0.8177]], "relaxed_in": "r²SCAN+rVV10", "starting_structure": "a measured one from the Crystallography Open Database"}, "values": {"electron_mass_mₑ": "over 50", "electron_masses_by_direction_mₑ": {"at 9° from the normal to the bc plane": 36, "at 12° from the normal to the ab plane": "over 50", "at 13° from b": "over 50"}, "electron_density_of_states_mass_mₑ": 9.0, "effective_density_of_conduction_states_at_300_K_per_cm3": 6.8e+20, "conduction_bottom_at": "zone-boundary point k = (0.5, 0, 0.5)", "distance_to_the_next_conduction_band_of_its_spin_eV": 0.06, "distance_to_the_conduction_bottom_of_the_other_spin_eV": 0.45, "hole_mass_mₑ": "over 50", "hole_masses_by_direction_mₑ": {"at 9° from b": "over 50", "at 16° from [1−11]": "over 50", "at 24° from [10−1]": "over 50"}, "hole_density_of_states_mass_mₑ": 12, "effective_density_of_valence_states_at_300_K_per_cm3": 1.1e+21, "valence_top_at": "zone-boundary point k = (0.5, 0.5, 0.5)", "distance_to_the_next_valence_band_of_its_spin_eV": 0.23, "distance_to_the_valence_top_of_the_other_spin_eV": 0.04}, "ground_state": {"method": "r²SCAN+rVV10", "program": "dft", "energy_above_hull_meV_per_atom": 279, "magnetic_order": "ferromagnetic", "kind_of_order_is_decided_in_this_method": false}, "notes_on_the_results": {"notes": ["The conduction band comes within 0.02 eV of its bottom at a point near k = (0.33, −0.28, 0.25) too.", "Electrons, whose edge lies at the zone-boundary point k = (0.5, 0, 0.5): 35.6 mₑ at 9° from the normal to the bc plane, 61 at 12° from the normal to the ab plane and 120 at 13° from b, with a harmonic mean of 57. Their band comes within 0.02 eV of that edge at a point near k = (0.33, −0.28, 0.25), where the gap counts as direct. Their density-of-states mass, that of one band with both spins which would hold as many carriers as all their valleys do, is 8.98 mₑ. At the edge's own wavevector, the next band of its spin lies 0.11 eV higher. Among the states within 0.1 eV of the edge, that vertical distance falls to about 0.06 eV. The other spin's edge lies about 0.45 eV higher.", "The valence band comes within 0.02 eV of its top at a point near k = (0.33, −0.28, 0.25) too.", "Holes, whose edge lies at the zone-boundary point k = (0.5, 0.5, 0.5): 110 mₑ at 9° from b, 220 at 16° from [1−11] and 290 at 24° from [10−1], with a harmonic mean of 170. Their band comes within 0.02 eV of that edge at a point near k = (0.33, −0.28, 0.25), where the gap counts as direct. Their density-of-states mass, that of one band with both spins which would hold as many carriers as all their valleys do, is 12.2 mₑ. At the edge's own wavevector, the next band of its spin lies 0.32 eV lower. Among the states within 0.1 eV of the edge, that vertical distance falls to about 0.23 eV. The other spin's edge lies about 0.04 eV lower.", "HSE06 puts the conduction bottom at Γ, so the electrons' masses may differ from these.", "HSE06 puts the valence top at zone-boundary point k = (0.5, 0.5, 0), so the holes' masses may differ from these.", "The gap of these bands, 1.23 eV, is well under HSE06's, 2.59, but HSE06 can overstate the gaps of such compounds, so either may be the nearer.", "The remaining notes are on the crystal's structure and ground state.", "The crystal's relaxation moved far from the starting structure.", "Its volume ends 13% smaller and its cell's b ends 13% shorter than in the measured structure from which it began. The calculation leaves out thermal and zero-point expansion.", "The magnetic order is undecided, since the lowest states are too close to rank with confidence.", "The gap depends on the order: in r²SCAN+rVV10 and on the same k-points, another state, with opposed spins and no net moment, has a gap that is 0.08 eV wider."], "on_the_method": {"known_error": "We have no test on magnets or on crystals of molecules or on bands as narrow as its electrons' and holes', whose masses depend strongly on the functional, and whose real carriers often hop as small polarons."}}, "run_times": {"this_property": ["r²SCAN+rVV10 single point with band energies, 5 runs (62 atoms, 60 k-points, spin-polarised): from 23 s (bands at 1 k-point) to 6.8 min (bands at 320 k-points) on 16 vCPUs, summing to 15 min.", "BoltzTraP2, band interpolation and Boltzmann transport (62 atoms, 12 bands, 50 irreducible k-points): 4 s on 4 vCPUs (AMD EPYC).", "Together these used 3.9 vCPU-hours."]}}